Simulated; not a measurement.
{"material": "amorphous Sb₂₆Ge₅Te₆₉", "nominal_atomic_percent": {"Ge": 5.0, "Sb": 26.0, "Te": 69.0}, "how_its_cells_were_made": "A learned potential (a NEP) cooled 6 melts of about 100 atoms (starting temperature 1200 K) at 0.7 to 6.3 K/ps, under 0.3 GPa, and another, PET-MAD, annealed them. VASP, in r²SCAN+rVV10 without spin, then relaxed each glass's atoms and volume at 0 K. The melts were cooled under a load, which was chosen to bring six trial glasses near their measured densities. So fast a quench leaves more disorder than a real glass has, and the composition may really crystallise or unmix.", "remarks": ["Some of these results are doubtful; see the notes after them."], "cell": "Number 2 of 5. One cell's values scatter about the glass's.", "atoms_in_the_cell": {"Ge": 5, "Sb": 26, "Te": 69}, "structure": {"method": "A learned potential's quench, last relaxed in r²SCAN+rVV10 by our DFT code.", "cubic_cell_side_angstrom": 15.164, "positions_angstrom": {"Ge": [[4.25, 2.88, 9.6], [10.63, 12.7, 12.03], [11.35, 10.36, 2.19], [3.83, 8.37, 11.96], [2.34, 11.28, 8.21]], "Sb": [[1.8, 7.47, 0.89], [4.56, 0.01, 0.66], [8.78, 2.17, 10.59], [0.33, 6.69, 12.25], [8.99, 5.6, 1.83], [6.98, 11.93, 1.65], [1.77, 14.69, 13.77], [9.2, 5.45, 13.04], [4.07, 9.25, 3.3], [6.8, 2.02, 6.62], [1.29, 3.42, 14.92], [11.38, 12.54, 5.94], [4.0, 14.37, 7.43], [6.11, 3.23, 13.96], [6.32, 6.0, 5.03], [15.05, 3.79, 6.94], [0.74, 2.15, 10.73], [2.65, 4.26, 4.01], [6.81, 8.11, 8.72], [8.79, 0.06, 14.41], [10.18, 7.39, 5.58], [7.32, 10.47, 5.41], [14.83, 15.14, 6.66], [7.01, 11.98, 11.92], [12.34, 2.31, 0.32], [2.71, 6.67, 7.67]], "Te": [[13.36, 10.55, 5.73], [12.86, 14.64, 4.7], [8.46, 14.78, 6.12], [11.86, 5.63, 9.8], [2.93, 6.1, 13.32], [13.56, 11.7, 1.77], [1.01, 9.1, 7.67], [12.32, 7.59, 11.63], [2.48, 14.66, 2.57], [1.33, 10.46, 13.59], [3.02, 12.65, 12.12], [4.97, 11.78, 14.7], [1.38, 12.82, 0.78], [12.91, 11.4, 12.14], [14.92, 1.34, 0.95], [6.35, 0.45, 12.92], [5.03, 9.19, 0.57], [7.12, 14.78, 1.94], [2.34, 12.56, 5.95], [13.58, 12.5, 8.21], [12.36, 8.55, 3.82], [0.27, 5.18, 1.75], [12.46, 4.73, 6.23], [12.69, 10.2, 9.69], [9.11, 8.04, 11.25], [14.47, 3.94, 12.91], [6.15, 0.94, 9.27], [10.14, 2.19, 4.12], [1.03, 12.87, 9.92], [8.04, 5.83, 7.48], [9.6, 2.97, 8.0], [4.58, 2.74, 1.29], [13.52, 1.64, 8.63], [0.19, 2.02, 4.71], [4.69, 6.65, 10.02], [2.31, 1.52, 8.17], [11.12, 0.03, 1.53], [12.81, 7.27, 7.24], [11.08, 0.07, 12.51], [4.33, 6.15, 2.64], [7.24, 4.46, 11.2], [0.92, 5.32, 9.47], [11.96, 3.84, 2.76], [9.11, 12.16, 9.99], [4.96, 0.37, 5.08], [8.95, 12.15, 14.02], [14.66, 8.39, 14.61], [6.94, 9.15, 12.5], [1.38, 9.31, 10.99], [11.23, 3.49, 11.65], [11.33, 6.75, 0.55], [8.15, 7.93, 3.36], [7.04, 6.2, 14.96], [9.51, 9.63, 7.15], [12.49, 13.38, 15.02], [9.7, 11.99, 3.49], [6.55, 12.35, 7.54], [14.73, 15.04, 12.0], [4.33, 4.21, 6.43], [5.04, 11.98, 3.71], [7.58, 3.31, 3.76], [0.92, 6.11, 5.32], [10.27, 9.25, 0.05], [10.52, 0.34, 7.96], [3.35, 2.01, 12.04], [4.8, 10.87, 9.22], [5.2, 8.55, 6.3], [1.27, 9.37, 3.09], [8.84, 2.97, 14.87]]}}, "density": {"method": "The volume that VASP's r²SCAN+rVV10 gave after the learned potential's quench.", "known_error": "It was about 4% under the measured density in 32 chalcogenide glasses and films.", "g_per_cm3": 5.87}, "thermal_conductivity": {"method": "Calculated by the harmonic theory of Allen and Feldman, in r²SCAN+rVV10 without spin, by our plane-wave PAW DFT code. That relaxed the cell's atoms again at its volume, to 0.003 eV/Å, and found its force constants by perturbation theory, at 300 eV and Γ. They were interpolated to 4×4×4 wavevectors. The long-ranged forces of the Born charges are left out in this cell, where the filled and empty levels at that k-point, which may be a defect's, lie within 0.5 eV, and the levels there are smeared by 0.05 eV. A mode's diffusivity sums its couplings to the others by the heat flux, and we gave that sum's delta function a Gaussian's standard deviation of 0.26 meV, which is four spacings of the lower half of the modes. The modes have Bose–Einstein statistics, and the structure is frozen at every temperature. Anharmonicity, the long free paths of sound waves, any electrons' heat and a film's interfaces are left out.", "known_error": "It usually reads low, and it failed its check on changes. For about 35 chalcogenide glasses and films at room temperature, it gave a median of about 0.75 of the measured value, and 0.6 to 1.15 for eight in ten. Most bulk selenides read about 0.7, as did Ge₂Sb₂Te₅, the best-measured film, while one laboratory's films and two Te-rich glasses mostly read high. It followed the changes among bulk Ge–Ga–Se glasses, but among like tellurides it did worse than assuming none. Other temperatures are unchecked, and many such glasses soften or crystallise below 600 K.", "cautions": ["Some of these results are doubtful; see the notes after them."], "at_300_k_w_per_m_k": 0.162, "along_x_y_and_z_at_300_k_w_per_m_k": [0.156, 0.172, 0.158], "by_temperature_w_per_m_k": {"100 K": 0.152, "150 K": 0.158, "200 K": 0.161, "250 K": 0.162, "300 K": 0.162, "400 K": 0.163, "500 K": 0.163, "600 K": 0.163}, "notes_on_the_results": {"cautions": ["In this cell, some interpolated modes away from Γ are imaginary, and are left out."]}}, "notes_on_the_results": {"remarks": ["4 of the 6 melts showed Bragg peaks at first, and ended amorphous only when cooled again, faster.", "1 of the 6 melts ended with crystallites or stacked layers, and is left out."]}, "run_times": ["r²SCAN+rVV10 relaxation, perturbation theory and Allen–Feldman sums in our DFT code (100 atoms): 3,002 s on 16 vCPUs (AMD EPYC)."]}